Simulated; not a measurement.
{"formula": "CaBeF4", "space_group": "I4_1/amd", "property": "Bader charges", "method": {"name": "r²SCAN, with Bader's analysis of the density", "program": "our DFT code", "known_error": "In our tests on over 100 crystals, our DFT code's and VASP's mean charges of an element differed by 0.01 e in the median, and by about 0.3 e at most, in perchlorates, where our DFT code's match a calculation with all the electrons."}, "notes": ["A Bader charge is not an oxidation state: in a salt it's usually smaller, and in an alloy it also counts how the atoms share the space.", "Our own script averages the atoms' charges, and gives any maximum of the density on a bond between two like atoms of a non-metal or metalloid to those atoms.", "The remaining notes are on the crystal's structure and ground state.", "The gap of a halide in r²SCAN is typically 25 to 35% too narrow, by our tests."], "structure": {"origin_choice": 2, "cell": {"a": 6.908, "c": 6.028}, "sites": [["Ca", "4a", 0, 0.75, 0.125], ["Be", "4b", 0, 0.25, 0.375], ["F", "16h", 0, 0.0739, 0.2143]], "relaxed_in": "r²SCAN", "starting_structure": "a calculated one from the Open Quantum Materials Database"}, "values": {"mean_charges_e": {"Ca": 1.71, "Be": 1.78, "F": -0.87}, "mean_basin_volumes_Å3": {"Ca": 11.1, "Be": 1.3, "F": 14.9}}, "ground_state": {"method": "r²SCAN", "program": "our DFT code", "energy_above_hull_meV_per_atom": 0, "magnetic_order": "none"}, "run_times": {"this_property": ["Our DFT code, r²SCAN single point with Bader charges (12 atoms, 256 k-points): 12 s on 4 vCPUs (Intel Xeon)."]}}